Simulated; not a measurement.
{"formula": "Zr2NiZn", "space_group": "P4/mmm", "property": "optical response and colour of a metal", "method": {"name": "r²SCAN", "program": "dft", "known_error": "In our tests on 21 metals, its reflectance near 633 nm missed the measured one by 4 percentage points in the median, but by 19 to 28 in copper, TiN and AuAl₂, and in an earlier test by 38 in VN."}, "notes": ["The spectrum is that of independent particles, without local fields or spin–orbit coupling. The free electrons' damping isn't calculated, but taken as 0.1 eV. The transitions between bands are smeared by 0.1 eV, and their lifetimes, which would smooth peaks and dips, are left out.", "A reflectance is a flat surface's at normal incidence, and the colour is that of its mirror reflection in daylight. They and ε are means over polarisations. The film is free-standing and has that mean ε, and the sunlight is AM1.5G. The sphere is far smaller than the wavelength, and a value for a range is a mean over photon energy.", "These are the figures of the magnetic order that is given, and can change much with that order. The plasma energy and colour can be far off if the moments are false.", "The lowest plasmon is taken as the first energy at which ε₁ rises through zero with an ε₂ under 2, or under 5 if that zero is sharp. The strongest peak of energy loss can lie far higher. Over 8 eV ε₁ often grazes zero, so the plasmon can be many eV wide, and another zero could have counted. Its energy hasn't been tested against measurement."], "caution": "The crystal's structure or ground state is in some doubt; see the notes after the results.", "values": {"unscreened_plasma_energy_of_free_electrons_eV": 3.09, "least_unscreened_plasma_energy_over_polarisations_eV": 2.22, "polarisation_of_plasmon_and_onset": "across c", "lowest_plasmon_eV": 14.77, "interband_onset_eV": null, "reflectance_percent": {"450 nm": 46, "550 nm": 50, "633 nm": 50, "650 nm": 50}, "permittivity_at_633_nm": {"ε1": 1.6, "ε2": 18}, "interband_ε2": {"0.5 eV": 82, "0.75 eV": 47, "1 eV": 38, "1.25 eV": 32, "1.5 eV": 22, "2 eV": 18, "3 eV": 14, "5 eV": 8.7}, "colour_CIELAB": {"L*": 76, "a*": 0, "b*": 4, "C*": 4}, "sunlight_absorbed_by_an_opaque_piece_percent": 44, "daylight_through_a_10_nm_film_percent": 26, "width_of_hyperbolic_range_eV": 0.0, "absorption_of_a_small_sphere_in_water_um2_per_um3": {"400 to 700 nm": 15, "700 to 1350 nm": 5.7}, "mean_interband_ε2_from_800_to_2500_nm": 40}, "structure": {"cell": {"a": 3.269, "c": 6.512}, "sites": [["Zr", "2g", 0, 0, 0.2384], ["Ni", "1c", 0.5, 0.5, 0], ["Zn", "1d", 0.5, 0.5, 0.5]], "relaxed_in": "r²SCAN", "starting_structure": "a calculated one from the Alexandria database"}, "ground_state": {"method": "r²SCAN", "program": "dft", "energy_above_hull_meV_per_atom": 92, "magnetic_order": "antiferromagnetic"}, "notes_on_the_results": {"notes": ["The free electrons' plasma energy is 3.09 eV (3.4 across c and 2.2 along c). The plasmon is given for light polarised across c, where the crystal conducts best. That polarisation's ε₁ first rises through zero at 1.75 eV, but with an ε₂ of 16 that is too damped to count as a plasmon. The lowest zero that is sharp, or has little loss, is the plasmon at 14.77 eV.", "For light polarised across c, the ε₂ of the transitions between bands is already over 1 at 0.3 eV, the lowest energy that is looked at, so no onset is given. A clear window, in which it stays under 1 just above the plasmon, is looked for only where the plasmon lies under 5 eV.", "At 633 nm, by axis, ε is 4.1 + 16i across c and −3.4 + 22i along c. Depending on the polarisation, it reflects 47% across c and 58% along c, a contrast of 12 points by the unrounded values.", "The absorption of a small sphere of it in water has no strong, clear peak between 0.5 and 5 eV, but rises to 60 μm² per μm³ by 5 eV. The sphere's plasmon needs ε₁ near −3.5 and a small ε₂.", "From 1.76 eV to 2.39 eV, ε₁ is negative for one polarisation and positive for another, and that is the widest of several such stretches. But to count as hyperbolic it has to be larger in size than ε₂ in both, and no such range is 0.05 eV wide. Within that stretch it comes nearest at 2.04 eV, where ε is 4.3 + 17i across c and −4.9 + 20i along c.", "The remaining notes are on the crystal's structure and ground state.", "DFT often gives a metal weak moments that the real one lacks, so this one's may not be real."]}, "run_times": {"this_property": ["r²SCAN single point with independent-particle optics (8 atoms, 1,536 k-points, 768-point k-mesh for the optics, 128 bands, k·p interpolation between the k-points, spin-polarised): 52 s on 16 vCPUs (AMD EPYC)."]}}